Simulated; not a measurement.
{"property": "XPS core-level shifts at a defect", "host": "zinc-blende BAs", "formula": "BAs", "space_group": "F-43m", "defect": "As on a site of B next to an interstitial H", "symbol": "As_B–H_i(-1)", "charge": -1, "series": ["Core-level shifts of the host's atoms around an interstitial guest next to As on a site of B in zinc-blende BAs"], "method": "Every value is calculated by DFT, and not measured, in the plane-wave PAW program VASP 6.6.1. The cell has 216 sites, on a lattice from r²SCAN in our DFT code, with one mean-value k-point, a cutoff of 320 eV and the PAW files As_GW, B_GW and H. The start is the lowest state of this charge in an earlier search of many sites, shapes and spins, in r²SCAN and HSE06. Its relaxation is in the meta-GGA r²SCAN, as a closed shell. That state's bonds, charges and core levels are used to choose at most three atoms, within 5.5 Å of the defect. On that structure, r²SCAN, the screened hybrid HSE06 and the GGA PBEsol give each one's binding energy as the difference of two total energies (ΔSCF), without and with a whole core hole. Its electron leaves the cell, the valence electrons relax, and the atoms and the other core electrons are held. The hole has no spin, and there is no spin–orbit coupling. Such an energy holds a constant of the PAW file, so only its shift is given, from a reference in the same supercell. Our own code aligns each cell with the perfect one by its far atoms' core levels, and takes out the potential of a charged defect's images, as Kumagai and Oba's point charges (Phys. Rev. B 89, 195205) in the crystal's calculated static permittivity. The warm-ups start from neutral atoms' density, which in a charged cell draws a harmless warning from VASP's mixer (BRMIX).", "definitions": "A positive shift is to a higher binding energy. It's that between two peaks of one sample, with one Fermi level, in the limit of few defects. A defect that moves the Fermi level also moves all the peaks together, which isn't counted. A charged defect's own potential is counted, with no screening by free carriers or by a nearby defect of the other sign. The initial-state part is from the Kohn–Sham core level in the ground state, and the screening part is the rest, which is negative where the electrons screen the hole better than at the reference. The final state is the one that an SCF with a closed shell reached, and there are no satellites, widths or intensities. Few atoms lie beside a dilute defect, so a shift doesn't show that its peak could be seen. A small v is a vacancy.", "lab_check": "This method missed its lab check, whose mark was a mean miss of 25%. On 36 shifts of a host's atom with one or two known bonds changed, r²SCAN's mean miss was 0.63 eV, or 56% of the measured shifts' mean size (59% in HSE06 and 52% in PBEsol). Of the 34 that were measured at 0.3 eV or more, it gave 33 the right sign and 1 almost no shift, but it gave the smaller shift of Si–H in silicon the wrong sign. All are lines of O, C, Si, Ge or As, so no metal's line was checked, and none was measured at a lone defect in a bulk crystal. They are of the same bond at a surface, at an interface or in a film, where its strain, screening and charge differ. Our shift was too large in 13 of the 14 where our defect was charged (mostly O–H), and too small in 15 of the 22 where it was neutral. On 6 shifts between two forms of a guest, mostly in heavily doped or implanted samples, r²SCAN's mean miss was 2.55 eV (89%), with every sign right. Most of that miss is from two shifts in SiO₂ between forms of opposite charge, which it made about 2.5 times too large.", "known_error": "In our tests in r²SCAN, a cell about twice as large moved 35 shifts at 16 charged defects by a mean 0.02 eV (1.5% of their mean size) and at most 0.08, and 12 shifts at 6 neutral ones by a mean 0.04 eV (6%) and at most 0.15, at a deep defect in silicon. A cutoff of 600 eV with harder PAW files for the light elements moved 20 shifts by a mean 0.01 eV (0.7%). Like atoms' core levels in the perfect cells differ by up to 0.04 eV, and mostly by under 0.01, so a shift of under 0.1 eV means little. Searching 61 defects again, with three times the random moves, found a lower state at 7 of their 183 stable charges (4%).", "notes": ["H has no core level.", "With one k-point, atoms that should be alike beside a deep defect in silicon can differ in their places and shifts, and the most shifted of them is the one given. This host has shown the same error.", "This PAW file for As freezes the shallow 3d shell that holds the hole, which can put its shifts off, above all beside O or F. ", "In our test on one pair of gas molecules, the frozen core of this PAW file for B made the B 1s shift 7% larger than all-electron ΔSCF's in PySCF."], "lines": [{"line": "As 3d", "atom": "As1", "which": "an As that is bonded to H, and is part of the defect itself, on no site of As's own or sharing one", "neighbours_in_r²SCAN": "1 H at 1.58 Å and 4 As at 2.39 to 2.59 Å", "against": "the line of As in the perfect crystal", "note": "With the hole the far atoms feel only part of the charge that they do of a hole in the perfect crystal (75% in PBEsol). So some charge may have fallen towards that hole, or another final state may lie close by, and this shift is less sure.", "shift_eV": {"r²SCAN": -1.1, "HSE06": -1.14, "PBEsol": -1.06}, "agreement_between_methods": "The three methods agree on the sign. They span 0.08 eV, or 7% of their mean size.", "parts_in_r²SCAN_eV": {"initial_state": -0.62, "screening": -0.48}, "alignment_and_images_included_in_r²SCAN_eV": -0.21, "reference_sites_in_r²SCAN": [{"neighbours": "4 B at 2.07 Å"}]}, {"line": "As 3d", "atom": "As12", "which": "of the As at and around the defect, the one with the largest initial-state shift, which is bonded to the defect's own As", "neighbours_in_r²SCAN": "3 B at 2.03 to 2.05 Å and 1 As at 2.59 Å", "against": "the line of As in the perfect crystal", "note": "With the hole the far atoms feel only part of the charge that they do of a hole in the perfect crystal (75% in r²SCAN and 72% in PBEsol). So some charge may have fallen towards that hole, or another final state may lie close by, and this shift is less sure.", "shift_eV": {"r²SCAN": -1.23, "HSE06": -1.3, "PBEsol": -1.12}, "agreement_between_methods": "The three methods agree on the sign. They span 0.18 eV, or 15% of their mean size.", "parts_in_r²SCAN_eV": {"initial_state": -0.92, "screening": -0.31}, "alignment_and_images_included_in_r²SCAN_eV": -0.2, "reference_sites_in_r²SCAN": [{"neighbours": "4 B at 2.07 Å"}]}, {"line": "B 1s", "atom": "B19", "which": "of the B at and around the defect, the one with the largest initial-state shift, which is on or near a site of its own, 5.4 Å from the nearest part of the defect", "neighbours_in_r²SCAN": "4 As at 2.05 to 2.07 Å", "against": "the line of B in the perfect crystal", "shift_eV": {"r²SCAN": -0.4, "HSE06": -0.4, "PBEsol": -0.39}, "agreement_between_methods": "The three methods agree on the sign. They span 0.01 eV, or 3% of their mean size.", "parts_in_r²SCAN_eV": {"initial_state": -0.35, "screening": -0.05}, "alignment_and_images_included_in_r²SCAN_eV": -0.18, "reference_sites_in_r²SCAN": [{"neighbours": "4 As at 2.07 Å"}]}], "structure_in_r²SCAN": {"shape": "One As lies 0.33 Å from a 4-fold site of B, with 1 H at 1.58 Å and 4 As at 2.39 to 2.59 Å. One H lies between the sites, with 1 As at 1.58 Å. Those two atoms are 1.58 Å apart.", "largest_force_eV_per_Å": 0.02, "triplet_above_the_closed_shell_at_this_structure_and_k_point_eV": 0.49, "primitive_cell_Å": ["2.3922 -2.3922 0.0000", "-2.3922 0.0000 -2.3922", "2.3922 2.3922 0.0000"], "supercell_matrix": [[-3, 0, 3], [-3, 0, -3], [-3, -6, -3]], "nearest_image_Å": 14.4}, "run_times": ["r²SCAN relaxation in VASP, with core levels and a triplet's single point (217 atoms): 643 s on 16 vCPUs (AMD EPYC).", "r²SCAN relaxation of the perfect cell in VASP, with core levels (216 atoms): 388 s on 16 vCPUs (AMD EPYC).", "r²SCAN single point in VASP, and its Bader charges in critic2 (216 atoms): 219 s on 16 vCPUs (Intel Xeon).", "r²SCAN single points without a core hole and with each, in VASP, from a semilocal warm-up, 3 runs (216 to 217 atoms): 342 to 615 s each on 16 vCPUs (AMD EPYC, Intel Xeon).", "HSE06 single point without a core hole, in VASP, from a semilocal warm-up, 2 runs (216 to 217 atoms): 762 to 1,110 s each on 16 vCPUs (AMD EPYC, Intel Xeon).", "HSE06 single point with a core hole, in VASP, from a semilocal warm-up, 5 runs (216 to 217 atoms): 546 to 1,117 s each on 16 vCPUs (AMD EPYC, Intel Xeon).", "PBEsol single points without a core hole and with each, in VASP, from a semilocal warm-up, 3 runs (216 to 217 atoms): 157 to 414 s each on 16 vCPUs (AMD EPYC, Intel Xeon).", "PBEsol single point without a core hole, in VASP, from a semilocal warm-up (216 atoms): 89 s on 16 vCPUs (AMD EPYC)."]}